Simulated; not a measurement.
{"formula": "CdVO3Cl", "space_group": "Pnma", "property": "infrared spectrum", "method": {"name": "r²SCAN, from the harmonic vibrations at Γ and the Born charges", "program": "dft", "known_error": "In our tests of r²SCAN on 200 measured infrared and Raman lines of 41 crystals, half of the frequencies were within 1.6% and nine in ten within 7%, soft ones worst, but no intensity was compared with a measurement."}, "notes": ["By symmetry, the optical modes are 12Ag + 6B1g + 12B2g + 6B3g, seen in Raman spectra alone; 11B1u + 5B2u + 11B3u, seen in infrared spectra alone; and 6Au, seen in neither.", "Only a few kinds of bond are examined in naming a mode's motion, so it may also stretch others.", "The lines are at their harmonic, transverse frequencies. Stability away from Γ wasn't calculated. Intensities are areas, averaged over directions and for a mole of the formula as it's written. A relative one has the largest as 100, and is null where symmetry forbids the line. Brackets give the direction of the field that is absorbed. Only the main shares of the kinetic energy are given.", "The remaining notes are on the crystal's structure and ground state.", "In our tests on thirteen oxides of pentavalent V, the gap in r²SCAN was from 13% narrower than the measured one to 30% wider, and more often wider."], "structure": {"cell": {"a": 15.822, "b": 3.643, "c": 6.864}, "sites": [["Cd", "4c", 0.1676, 0.25, 0.0769], ["V", "4c", 0.4962, 0.25, 0.8181], ["O", "4c", 0.0088, 0.25, 0.3953], ["O", "4c", 0.0786, 0.25, 0.822], ["O", "4c", 0.4074, 0.25, 0.6819], ["Cl", "4c", 0.2307, 0.25, 0.4401]], "relaxed_in": "r²SCAN", "starting_structure": "a calculated one from the Materials Project"}, "values": {"infrared_active_lines": 27, "strongest_line_cm-1": 480, "its_intensity_km_per_mol": 1281, "total_intensity_km_per_mol": 4865, "highest_polar_longitudinal_frequency_cm-1": 1055, "lines": [{"frequency_cm-1": 34, "symmetry": "Au", "relative_intensity": null, "raman_active": false, "kinetic_energy": "Cd 43%, V 28%, O 24%"}, {"frequency_cm-1": 51, "symmetry": "B3u (∥ a)", "relative_intensity": 0, "raman_active": false, "kinetic_energy": "Cd 38%, V 28%, O 28%"}, {"frequency_cm-1": 53, "symmetry": "Ag", "relative_intensity": null, "raman_active": true, "kinetic_energy": "Cd 50%, Cl 38%"}, {"frequency_cm-1": 54, "symmetry": "B1u (∥ c)", "relative_intensity": 0, "raman_active": false, "kinetic_energy": "Cd 37%, Cl 26%, V 19%"}, {"frequency_cm-1": 55, "symmetry": "B3g", "relative_intensity": null, "raman_active": true, "kinetic_energy": "Cd 68%, Cl 29%"}, {"frequency_cm-1": 69, "symmetry": "B1g", "relative_intensity": null, "raman_active": true, "kinetic_energy": "Cd 78%, Cl 19%"}, {"frequency_cm-1": 72, "symmetry": "B2g", "relative_intensity": null, "raman_active": true, "kinetic_energy": "O 57%, Cd 26%"}, {"frequency_cm-1": 80, "symmetry": "Ag", "relative_intensity": null, "raman_active": true, "kinetic_energy": "Cd 34%, O 32%, Cl 24%"}, {"frequency_cm-1": 87, "symmetry": "B2g", "relative_intensity": null, "raman_active": true, "kinetic_energy": "Cd 52%, Cl 30%"}, {"frequency_cm-1": 90, "symmetry": "B2u (∥ b)", "relative_intensity": 0, "raman_active": false, "kinetic_energy": "V 42%, Cd 21%, O 20%"}, {"frequency_cm-1": 92, "symmetry": "Au", "relative_intensity": null, "raman_active": false, "kinetic_energy": "Cd 34%, V 33%, Cl 18%"}, {"frequency_cm-1": 99, "symmetry": "B1u (∥ c)", "relative_intensity": 0, "raman_active": false, "kinetic_energy": "Cl 65%"}, {"frequency_cm-1": 100, "symmetry": "Ag", "relative_intensity": null, "raman_active": true, "kinetic_energy": "O 50%, Cl 36%"}, {"frequency_cm-1": 111, "symmetry": "B2g", "relative_intensity": null, "raman_active": true, "kinetic_energy": "Cd 36%, Cl 29%, O 20%"}, {"frequency_cm-1": 118, "symmetry": "B3u (∥ a)", "relative_intensity": 2, "raman_active": false, "kinetic_energy": "Cl 50%, O 23%"}, {"frequency_cm-1": 128, "symmetry": "Ag", "relative_intensity": null, "raman_active": true, "kinetic_energy": "O 35%, Cd 32%, Cl 21%"}, {"frequency_cm-1": 129, "symmetry": "B1u (∥ c)", "relative_intensity": 7, "raman_active": false, "kinetic_energy": "Cd 41%, O 33%, V 22%"}, {"frequency_cm-1": 140, "symmetry": "B2g", "relative_intensity": null, "raman_active": true, "kinetic_energy": "O 61%, Cd 28%"}, {"frequency_cm-1": 144, "symmetry": "B3u (∥ a)", "relative_intensity": 6, "raman_active": false, "kinetic_energy": "O 59%, Cd 21%"}, {"frequency_cm-1": 147, "symmetry": "Ag", "relative_intensity": null, "raman_active": true, "kinetic_energy": "Cd 51%, O 39%"}, {"frequency_cm-1": 154, "symmetry": "B3g", "relative_intensity": null, "raman_active": true, "kinetic_energy": "Cl 54%, Cd 19%, V 19%"}, {"frequency_cm-1": 155, "symmetry": "B1g", "relative_intensity": null, "raman_active": true, "kinetic_energy": "Cl 61%, V 18%"}, {"frequency_cm-1": 156, "symmetry": "B1u (∥ c)", "relative_intensity": 0, "raman_active": false, "kinetic_energy": "O 84%"}, {"frequency_cm-1": 157, "symmetry": "B2u (∥ b)", "relative_intensity": 2, "raman_active": false, "kinetic_energy": "Cl 68%, Cd 28%"}, {"frequency_cm-1": 158, "symmetry": "Au", "relative_intensity": null, "raman_active": false, "kinetic_energy": "Cl 74%, Cd 17%"}, {"frequency_cm-1": 159, "symmetry": "B3u (∥ a)", "relative_intensity": 0, "raman_active": false, "kinetic_energy": "Cd 54%, Cl 26%"}, {"frequency_cm-1": 163, "symmetry": "B2g", "relative_intensity": null, "raman_active": true, "kinetic_energy": "Cd 41%, Cl 39%, O 16%"}, {"frequency_cm-1": 164, "symmetry": "B1g", "relative_intensity": null, "raman_active": true, "kinetic_energy": "V 63%, Cl 17%"}, {"frequency_cm-1": 164, "symmetry": "B3g", "relative_intensity": null, "raman_active": true, "kinetic_energy": "V 62%, Cl 16%"}, {"frequency_cm-1": 172, "symmetry": "B3u (∥ a)", "relative_intensity": 0, "raman_active": false, "kinetic_energy": "O 57%, Cd 24%, V 18%"}, {"frequency_cm-1": 183, "symmetry": "B1u (∥ c)", "relative_intensity": 2, "raman_active": false, "kinetic_energy": "Cd 46%, O 28%, V 22%"}, {"frequency_cm-1": 210, "symmetry": "Ag", "relative_intensity": null, "raman_active": true, "kinetic_energy": "Cl 70%, Cd 20%"}, {"frequency_cm-1": 212, "symmetry": "B1u (∥ c)", "relative_intensity": 3, "raman_active": false, "kinetic_energy": "Cl 71%, Cd 19%"}, {"frequency_cm-1": 241, "symmetry": "B3u (∥ a)", "relative_intensity": 7, "raman_active": false, "kinetic_energy": "Cl 86%"}, {"frequency_cm-1": 244, "symmetry": "Au", "relative_intensity": null, "raman_active": false, "kinetic_energy": "O 75%, V 25%"}, {"frequency_cm-1": 244, "symmetry": "B2u (∥ b)", "relative_intensity": 36, "raman_active": false, "kinetic_energy": "O 75%, V 25%"}, {"frequency_cm-1": 250, "symmetry": "B1g", "relative_intensity": null, "raman_active": true, "kinetic_energy": "O 83%, V 17%"}, {"frequency_cm-1": 250, "symmetry": "B3g", "relative_intensity": null, "raman_active": true, "kinetic_energy": "O 83%, V 17%"}, {"frequency_cm-1": 255, "symmetry": "B2g", "relative_intensity": null, "raman_active": true, "kinetic_energy": "O 59%, V 28%"}, {"frequency_cm-1": 259, "symmetry": "Ag", "relative_intensity": null, "raman_active": true, "kinetic_energy": "O 63%, V 29%"}, {"frequency_cm-1": 270, "symmetry": "B2g", "relative_intensity": null, "raman_active": true, "kinetic_energy": "Cl 72%"}, {"frequency_cm-1": 308, "symmetry": "Ag", "relative_intensity": null, "raman_active": true, "kinetic_energy": "O 67%, V 31%"}, {"frequency_cm-1": 309, "symmetry": "B2g", "relative_intensity": null, "raman_active": true, "kinetic_energy": "O 66%, V 31%"}, {"frequency_cm-1": 319, "symmetry": "B2u (∥ b)", "relative_intensity": 51, "raman_active": false, "kinetic_energy": "O 91%"}, {"frequency_cm-1": 320, "symmetry": "Au", "relative_intensity": null, "raman_active": false, "kinetic_energy": "O 88%"}, {"frequency_cm-1": 325, "symmetry": "B1u (∥ c)", "relative_intensity": 0, "raman_active": false, "kinetic_energy": "O 92%"}, {"frequency_cm-1": 326, "symmetry": "B3u (∥ a)", "relative_intensity": 0, "raman_active": false, "kinetic_energy": "O 89%"}, {"frequency_cm-1": 335, "symmetry": "B3g", "relative_intensity": null, "raman_active": true, "kinetic_energy": "O 95%"}, {"frequency_cm-1": 336, "symmetry": "B1g", "relative_intensity": null, "raman_active": true, "kinetic_energy": "O 92%"}, {"frequency_cm-1": 397, "symmetry": "B1u (∥ c)", "relative_intensity": 0, "raman_active": false, "kinetic_energy": "O 79%, V 20%"}, {"frequency_cm-1": 400, "symmetry": "B3u (∥ a)", "relative_intensity": 0, "raman_active": false, "kinetic_energy": "O 78%, V 21%"}, {"frequency_cm-1": 424, "symmetry": "Ag", "relative_intensity": null, "raman_active": true, "kinetic_energy": "O 50%, V 49%"}, {"frequency_cm-1": 424, "symmetry": "B2g", "relative_intensity": null, "raman_active": true, "kinetic_energy": "O 50%, V 49%"}, {"frequency_cm-1": 480, "symmetry": "Au", "relative_intensity": null, "raman_active": false, "kinetic_energy": "O 92%", "motion": "stretches V–O"}, {"frequency_cm-1": 480, "symmetry": "B2u (∥ b)", "relative_intensity": 100, "raman_active": false, "kinetic_energy": "O 92%", "motion": "stretches V–O"}, {"frequency_cm-1": 551, "symmetry": "B2g", "relative_intensity": null, "raman_active": true, "kinetic_energy": "O 99%"}, {"frequency_cm-1": 551, "symmetry": "Ag", "relative_intensity": null, "raman_active": true, "kinetic_energy": "O 99%"}, {"frequency_cm-1": 590, "symmetry": "B3u (∥ a)", "relative_intensity": 2, "raman_active": false, "kinetic_energy": "O 68%, V 31%"}, {"frequency_cm-1": 591, "symmetry": "B1u (∥ c)", "relative_intensity": 30, "raman_active": false, "kinetic_energy": "O 69%, V 30%"}, {"frequency_cm-1": 723, "symmetry": "B1g", "relative_intensity": null, "raman_active": true, "kinetic_energy": "O 99%", "motion": "stretches V–O"}, {"frequency_cm-1": 723, "symmetry": "B3g", "relative_intensity": null, "raman_active": true, "kinetic_energy": "O 99%", "motion": "stretches V–O"}, {"frequency_cm-1": 838, "symmetry": "B2g", "relative_intensity": null, "raman_active": true, "kinetic_energy": "O 69%, V 31%", "motion": "stretches V–O"}, {"frequency_cm-1": 840, "symmetry": "Ag", "relative_intensity": null, "raman_active": true, "kinetic_energy": "O 69%, V 31%", "motion": "stretches V–O"}, {"frequency_cm-1": 841, "symmetry": "B3u (∥ a)", "relative_intensity": 31, "raman_active": false, "kinetic_energy": "O 82%, V 18%", "motion": "stretches V–O"}, {"frequency_cm-1": 866, "symmetry": "B1u (∥ c)", "relative_intensity": 40, "raman_active": false, "kinetic_energy": "O 85%, V 15%", "motion": "stretches V–O"}, {"frequency_cm-1": 997, "symmetry": "B3u (∥ a)", "relative_intensity": 48, "raman_active": false, "kinetic_energy": "O 74%, V 26%", "motion": "stretches V–O"}, {"frequency_cm-1": 1008, "symmetry": "Ag", "relative_intensity": null, "raman_active": true, "kinetic_energy": "O 79%, V 21%", "motion": "stretches V–O"}, {"frequency_cm-1": 1010, "symmetry": "B2g", "relative_intensity": null, "raman_active": true, "kinetic_energy": "O 79%, V 21%", "motion": "stretches V–O"}, {"frequency_cm-1": 1044, "symmetry": "B1u (∥ c)", "relative_intensity": 9, "raman_active": false, "kinetic_energy": "O 72%, V 28%", "motion": "stretches V–O"}]}, "ground_state": {"method": "r²SCAN", "program": "dft", "energy_above_hull_meV_per_atom": 4, "magnetic_order": "none"}, "notes_on_the_results": {"notes": ["The Born charges, as means over directions and each element's atoms, are 2.73 for Cd, 4.42 for V, −1.97 for O and −1.25 for Cl. A line's dipole needn't follow from the mean Born charges, since their principal values run from 3.32 to 6.03 for V, from −4.89 to −0.41 for O and from −1.82 to −0.69 for Cl."]}, "run_times": {"this_property": ["r²SCAN DFPT Γ-point phonons, permittivity and Born charges with their ground state (24 atoms, 30 k-points, further k-points of its own for the field's response): 83 s on 16 vCPUs (AMD EPYC)."]}}